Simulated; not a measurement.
{"property": "hyperfine couplings of a paramagnetic defect, as ESR and ENDOR would see them", "host": "β-Si₃N₄", "formula": "Si3N4", "defect": "an interstitial Fe", "symbol": "Fe_i", "charge": 1, "spin_S": "3/2", "method": "Every coupling is calculated by DFT, and not measured, in the plane-wave PAW program VASP 6.6.1 (a patched build), with the tensors as in Szász, Hornos, Marsman and Gali (Phys. Rev. B 88, 075202). Each is under its method's name: the screened hybrid HSE06; DD-PBE0, an unscreened hybrid with a share of 1/ε∞ = 0.248 of exact exchange (with ε∞ from r²SCAN in our DFT code); the meta-GGA r²SCAN; or the GGA PBEsol. With less exact exchange a trapped carrier tends to spread further. The cell has 168 sites, on r²SCAN's lattice from our DFT code, with the Γ point alone, a cutoff of 400 eV and the PAW files Fe_pv, N and Si_GW. The starting structure and the spin came from an earlier search over sites, shapes and spins, in r²SCAN and HSE06 in our DFT code. HSE06 relaxed it at that spin, aiming at forces under 0.05 eV/Å. Each method was then made self-consistent at that one structure and spin, from HSE06's orbitals. The contact term includes VASP's perturbative term for the core's polarisation at Fe and N, which VASP finds with a GGA's potential in every method. It leaves out the frozen core's polarisation at Si. No zero-field splitting is given, since this method can't give one for spins on heavier atoms or on separate anions. The calculation is scalar-relativistic, with no spin–orbit coupling, and so has no g shift and no orbital term. It has no vibrations either. Nuclear spins, moments and abundances are from EasySpin's table, after Stone (IAEA INDC(NDS)-0658 and 0650).", "lab_check": "For transition-metal guests' own nuclei, the method missed its check against 28 measured couplings: HSE06's median error in a coupling's size was 39%, with 8 within 30%. DD-PBE0's was 39%, r²SCAN's 51% and PBEsol's 48%. Even the 16 d³ and d⁵ ions of V to Fe, which have little orbital moment, were all too small in size in HSE06, by 30 to 57%. The 5 d⁷ and d⁸ ions of Co, Ni and Cu, whose orbital term is left out, were all too large, by 15 to 216%. For nuclei other than transition-metal guests' own, the method passed its check against 73 measured couplings of 45 centres: HSE06's median error in a coupling's size was 7%, with 65 within 30%. DD-PBE0's was 7%, r²SCAN's 10% and PBEsol's 19%. HSE06's median error in 16 measured quadrupole couplings' sizes was 8%, and 58 of 71 centres had the point group of their source's model. Signs weren't checked, and many of the measured values were read from abstracts or from others' tables. Another 8 measured centres have no finished calculation.", "known_error": "In tests in HSE06 on a few centres, the largest coupling of the atom with the most spin changed by up to 7% in a cell twice as large (5 centres, in SiC, AlN, Si₃N₄ and HfO₂), by up to 3% with a higher cutoff and finer grids (9 centres), and by under 1% when relaxed further (10). In the first two of those tests, weaker couplings changed by up to 11% and 6%. All of those were at the Γ point. For five more centres in smaller cells of InGaZnO₄, In₂O₃ and ZnO, three of them at a mean-value point, the higher cutoff and finer grids changed none by over 4%. In narrower gaps the spin reaches further, and the errors are larger: for Se⁺ in Si, in PBEsol, 512 sites on a mesh changed the nearest Si's coupling by about 20%, and a weaker one by over a factor of two. Each PAW file was tested on a few small radicals or free ions, against all-electron X2C in PySCF in the same functional, with the coupling's operator by our own code. Each isotope below has VASP's error in a for the worst test with s-like spin, and for the worst with pure p or d spin, whose a comes from polarisation alone, where there was such a test. Those errors are percentages of the all-electron HSE06 value, and a positive one lies on the side away from zero. With p or d spin, much of r²SCAN's and PBEsol's difference from HSE06 in a is this error in the core's treatment, so b and the atoms' spins compare the functionals more fairly. The field gradients weren't tested in that way. Quadrupole couplings of B, Zn, Ga, Ge and In may be somewhat off. Searching 47 defects again, with three times the random moves, found a state that was over 0.1 eV lower at 5 of their 154 stable charges (3%), all in oxides.", "definitions": "Couplings are for H = S·A·I, with the state's whole spin S, and include the sign of the isotope's magnetic moment. The isotropic part a is the contact term. The axial part b is half of the dipolar principal value of largest size, so an axial tensor has a + 2b along its axis and a − b across it. At g = 2, 28.0 MHz splits a line by 1 mT. Vzz is the electric field gradient's principal value of largest size, and η is |Vxx − Vyy|/|Vzz|. In the methods other than HSE06, b and Vzz are from the principal values whose axes lie nearest to HSE06's. An atom's spin is the net spin, in electrons, of all the space that is nearer to it than to any other atom, so a vacancy's is shared among its neighbours. The parts by angular momentum are those within its PAW sphere, which misses much of a diffuse orbital and can take in some of a neighbour's. Places are in Å from the defect's middle. They and the axes are in the Cartesian frame of the primitive cell below. A small v is a vacancy.", "notes": ["Spin lies in the d shell of Fe. Except in high-spin d⁵ and octahedral d³, the missing orbital term can change its couplings by up to a factor of three, or even their sign.", "A list of an atom's neighbours stops at twelve, so more can lie within its range of lengths."], "structure_in_HSE06": {"in_words": "One Fe lies between the sites, with 6 N at 2.44 Å and 6 Si at 2.80 Å.", "atoms_as_element_x_y_z_spin": ["Fe 0.00 0.00 0.00 2.93"]}, "spin_on_all_atoms_by_element": {"HSE06": {"Fe": 2.93, "N": 0.1, "Si": -0.03}, "DD-PBE0": {"Fe": 2.93, "N": 0.1, "Si": -0.03}, "r²SCAN": {"Fe": 2.91, "N": 0.12, "Si": -0.04}, "PBEsol": {"Fe": 2.88, "N": 0.16, "Si": -0.04}}, "isotopes": {"⁵⁷Fe": {"I": "1/2", "γ/2π_MHz/T": 1.379, "natural_abundance_percent": 2.119, "tests_on_radicals": {"with pure d spin": {"all_electron_a_in_HSE06_MHz": -40.0, "VASP's_error_percent": {"HSE06": -3, "r²SCAN": 23, "PBEsol": 2}}}}, "¹⁴N": {"I": "1", "γ/2π_MHz/T": 3.078, "Q_barn": 0.02044, "natural_abundance_percent": 99.632, "tests_on_radicals": {"with s-like spin": {"all_electron_a_in_HSE06_MHz": 127, "VASP's_error_percent": {"HSE06": 2, "r²SCAN": 13, "PBEsol": 5}}, "with pure p spin": {"all_electron_a_in_HSE06_MHz": 26.2, "VASP's_error_percent": {"HSE06": 6, "r²SCAN": 67, "PBEsol": 22}}, "VASP's_error_in_b_in_HSE06_percent": 3}}, "²⁹Si": {"I": "1/2", "γ/2π_MHz/T": -8.465, "natural_abundance_percent": 4.6832, "tests_on_radicals": {"with s-like spin": {"all_electron_a_in_HSE06_MHz": -416, "VASP's_error_percent": {"HSE06": 1, "r²SCAN": -5, "PBEsol": 2}}, "with pure p spin": {"all_electron_a_in_HSE06_MHz": -145, "VASP's_error_percent": {"HSE06": 3, "r²SCAN": -15, "PBEsol": 8}}, "VASP's_error_in_b_in_HSE06_percent": -1}}}, "about_the_shells": "No symmetry was imposed on the runs. The approximate point group has those of the crystal's operations that keep the nearby atoms within 0.07 Å (0.2 Å in a flexible network, if its bonds match), and the main spins and their couplings within 15%, in HSE06 or on a mesh if one was run. Spins and tensors are averaged over it, since the supercell and its k-point often have less symmetry than the defect. Where they split like nuclei by more than that, the group found is too low. A shell is the nuclei of one element that lie about as far from the defect's middle and whose principal values match within about 5% of the largest, by symmetry or by chance. Its values are their mean, and its place, neighbours and axis are those of one of them. Only the defect's own atoms, those with the most spin and the most strongly coupled are given, and none that lies nearly as close to the defect's image in the next cell. The values are for one frozen structure, whose spin can be gathered on fewer atoms than ESR finds. A real centre that hops or tunnels between like distortions shows their average, and one on another of the host's sites may differ.", "approximate_point_group": "S6", "shells": [{"nucleus": "⁵⁷Fe", "count": 1, "role": "the defect's own and the one with the most spin in HSE06", "place_Å": "0.00 0.00 0.00", "neighbours": "6 N at 2.44 Å", "spin_on_each_atom": {"HSE06": 2.933, "DD-PBE0": 2.931, "r²SCAN": 2.914, "PBEsol": 2.876}, "spin_in_its_sphere_in_HSE06": {"s": 0.016, "p": 0.008, "d": 2.831}, "isotropic_a_MHz": {"HSE06": -17.3, "DD-PBE0": -17.3, "r²SCAN": -13.1, "PBEsol": -12.3}, "core's_part_of_a_in_HSE06_MHz": -31.2, "axial_b_MHz": {"HSE06": -0.36, "DD-PBE0": -0.37, "r²SCAN": -0.42, "PBEsol": -0.02}, "principal_values_in_HSE06_MHz": [-18.0, -16.9, -16.9], "axis_of_b_in_HSE06": "0.00 0.00 1.00"}, {"nucleus": "¹⁴N", "count": 6, "place_Å": "2.32 -0.20 -0.73", "from_the_nearest_atom_with_the_most_spin_Å": 2.44, "neighbours": "3 Si at 1.75 to 1.76 Å", "spin_on_each_atom": {"HSE06": 0.016, "DD-PBE0": 0.016, "r²SCAN": 0.019, "PBEsol": 0.024}, "spin_in_its_sphere_in_HSE06": {"s": 0.002, "p": 0.009}, "isotropic_a_MHz": {"HSE06": 2.4, "DD-PBE0": 2.4, "r²SCAN": 2.75, "PBEsol": 2.65}, "core's_part_of_a_in_HSE06_MHz": -0.22, "axial_b_MHz": {"HSE06": 0.62, "DD-PBE0": 0.62, "r²SCAN": 0.68, "PBEsol": 0.73}, "principal_values_in_HSE06_MHz": [3.65, 1.79, 1.77], "axis_of_b_in_HSE06": "0.96 -0.09 -0.28", "quadrupole_coupling_eQVzz/h_MHz": {"HSE06": -1.58, "DD-PBE0": -1.58, "r²SCAN": -1.5, "PBEsol": -1.31}, "η_in_HSE06": 0.16}, {"nucleus": "²⁹Si", "count": 6, "place_Å": "2.42 -1.16 -2.20", "from_the_nearest_atom_with_the_most_spin_Å": 3.47, "neighbours": "4 N at 1.72 to 1.76 Å", "spin_on_each_atom": {"HSE06": 0.001, "DD-PBE0": 0.001, "r²SCAN": 0.001, "PBEsol": 0.001}, "isotropic_a_MHz": {"HSE06": 0.91, "DD-PBE0": 0.89, "r²SCAN": 1.1, "PBEsol": 1.25}, "axial_b_MHz": {"HSE06": -0.35, "DD-PBE0": -0.35, "r²SCAN": -0.35, "PBEsol": -0.35}, "principal_values_in_HSE06_MHz": [1.31, 1.21, 0.2], "axis_of_b_in_HSE06": "0.75 -0.30 -0.59"}, {"nucleus": "²⁹Si", "count": 6, "place_Å": "-2.45 1.15 -0.74", "from_the_nearest_atom_with_the_most_spin_Å": 2.8, "neighbours": "4 N at 1.72 to 1.75 Å", "spin_on_each_atom": {"HSE06": -0.006, "DD-PBE0": -0.006, "r²SCAN": -0.006, "PBEsol": -0.006}, "spin_in_its_sphere_in_HSE06": {"p": -0.001, "d": -0.001}, "isotropic_a_MHz": {"HSE06": -0.17, "DD-PBE0": -0.17, "r²SCAN": 0.0, "PBEsol": 0.11}, "axial_b_MHz": {"HSE06": -0.56, "DD-PBE0": -0.56, "r²SCAN": -0.54, "PBEsol": -0.51}, "principal_values_in_HSE06_MHz": [-1.29, 0.43, 0.36], "axis_of_b_in_HSE06": "0.88 -0.35 0.32"}], "agreement_between_methods": {"about": "Each is against HSE06. The overlap is 1 − Σ|s − s′|/Σ(|s| + |s′|) over all atoms, and is 1 where their spins are the same. The counts and the mean are over the shells above that have a principal value of 5 MHz or more in HSE06, and the mean is of the changes' sizes, in the principal value whose axis lies nearest to that of HSE06's largest. DD-PBE0 has nearly HSE06's share of exact exchange in this host, so their agreement is little test.", "DD-PBE0": {"overlap_of_the_atoms'_spins": 1.0, "shells_with_the_same_sign_of_a": "1 of 1", "mean_change_in_the_largest_principal_value_percent": 0}, "r²SCAN": {"overlap_of_the_atoms'_spins": 0.99, "shells_with_the_same_sign_of_a": "1 of 1", "mean_change_in_the_largest_principal_value_percent": 23}, "PBEsol": {"overlap_of_the_atoms'_spins": 0.98, "shells_with_the_same_sign_of_a": "1 of 1", "mean_change_in_the_largest_principal_value_percent": 31}}, "host_crystal": {"space_group": "P6_3/m", "primitive_cell_Å": ["0.0000 0.0000 -2.9061", "3.8027 -6.5865 0.0000", "-7.6055 0.0000 0.0000"], "supercell_matrix": [[0, 2, 1], [0, 1, -1], [-4, -1, 0]], "nearest_image_Å": 13.2}, "run_times": ["a rough start in PBEsol or PBEsol+U, an HSE06 relaxation, and the couplings in HSE06 and then in the three other methods, in VASP (169 atoms): 2,371 s on 16 vCPUs (AMD EPYC)."]}